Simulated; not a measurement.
{"formula": "BaO", "space_group": "Fm-3m", "property": "point defect", "of": {"defect": "C on O's site"}, "method": {"name": "r²SCAN supercell at one k-point, searched from several starting structures in PBEsol, relaxed in VASP, given its energies by single points in our DFT code, corrected for its size, and set against HSE06's band edges", "program": "VASP 6.6.1 for the supercells' structures, with our DFT code for their energies, our DFT code for the band edges and the permittivity, our DFT code for the search for higher spins, and pydefect 0.10.1 for the correction", "known_error": "Twenty-four acceptors' levels were 0.26 eV from measured ones on average, and mostly too deep; formation energies were 0.5 eV off for Schottky and Frenkel pairs, nearly all in halides, and a like calculation of neutral oxygen vacancies was 0.8 eV off. All those tests but the oxygen vacancies' had VASP's energies for the supercells, and not our DFT code's. For those energies the cells weren't relaxed again in our DFT code, which would usually change the energies only slightly. A capture's relaxation and emission peak are more sensitive to that."}, "notes": ["The remaining notes are on the crystal's structure and ground state.", "The gap in r²SCAN is typically 20 to 30% too narrow, by our tests."], "caution": "Some of these results are doubtful; see the notes after them.", "structure": {"cell": {"a": 5.544}, "sites": [["Ba", "4a", 0, 0, 0], ["O", "4b", 0.5, 0.5, 0.5]], "relaxed_in": "r²SCAN", "starting_structure": "a measured one from the Crystallography Open Database"}, "values": {"host_band_gap_eV": 3.32, "stable_charges": [4, 2, 0, -1], "further_charges_may_be_stable": true, "transition_levels": [{"charges": "+4/+2", "above_valence_band_eV": 2.05, "below_conduction_band_eV": 1.27}, {"charges": "+2/0", "above_valence_band_eV": 2.2, "below_conduction_band_eV": 1.12}, {"charges": "0/-1", "above_valence_band_eV": 2.76, "below_conduction_band_eV": 0.56}], "formation_energy_with_fermi_level_at_valence_band_top_eV": {"+4": -5.44, "+3": -3.04, "+2": -1.34, "+1": 1.5, "0": 3.06, "-1": 5.82, "-2": 9.26}, "formation_energy_with_fermi_level_in_mid_gap_eV": null, "growth_for_these_energies": {"favours_the_defect": "most", "chemical_potentials_from_elements_at_0_K_eV": {"C": -0.19, "O": -5.46}, "in_equilibrium_with": ["solid Ba₂C₃ from our own calculations", "solid Ba₂O from our own calculations"]}, "unpaired_electrons": {"+4": 0, "+2": 2, "0": 2, "-1": 1}, "capture_of_a_carrier": {"charge_before": 2, "captures": "hole", "zero_phonon_line_eV": 1.7, "relaxation_energy_eV": 0.83, "mean_phonon_energy_meV": 107, "huang_rhys_factor": 7.8, "classical_barrier_to_nonradiative_capture_eV": 0.22, "emission_peak_if_radiative_eV": 0.86, "emission_width_at_300_K_eV": 0.71}}, "ground_state": {"method": "r²SCAN", "program": "our DFT code", "energy_above_hull_meV_per_atom": 0, "magnetic_order": "none"}, "notes_on_the_results": {"notes": ["Charges from +4 to −2 were calculated, in a supercell of 54 atoms whose images lie 11.8 Å apart. There, at one mean-value k-point, away from Γ, VASP relaxed 25 defect structures with PBEsol, and then, with r²SCAN, the best at each charge that the defect held. A relaxation stops, often at its first step in the second functional, once it is predicted to gain under 4 meV more in the first or 8 meV in the second, and that gain is counted. One that runs out of steps may have up to 50 meV left. The size correction (after Kumagai and Oba) uses a static permittivity of 59.", "Aligned by the mean electrostatic potential, HSE06's valence-band top lies 0.71 eV below r²SCAN's, and its conduction-band bottom 0.29 eV above r²SCAN's, whose gap is 2.32 eV with the supercell's settings. Unless it is said below, a deep level stays put while those edges move, so its depth changes by that edge's shift.", "The formation energies and levels are from single points in our DFT code with r²SCAN, at the same k-point, on the structures that VASP relaxed: the perfect cell's and the defect's at charges of +4, +3, +2, +1, 0, −1 and −2. The elements' energies are our DFT code's too, as the chemical potentials are. The structures, the spins, the orbitals that decide which states count and the relaxation that follows a capture are VASP's. So are r²SCAN's own gap and band edges above, and the energy by which the perfect crystal traps a carrier, which therefore compares only roughly with the energies here.", "The level (+4/+2) takes more than one electron at once (negative U), and there the charge +3 lies 0.35 eV higher. The level (+2/0) takes more than one electron at once (negative U), and there the charge +1 lies 0.65 eV higher.", "At a charge of −1, with one unpaired electron and 67% of the atoms' spin on one C, it has 6 Ba at 2.69 to 2.87 Å, where O had 6 Ba at 2.77 Å. At a charge of 0, with two unpaired electrons and 72% of the atoms' spin on one C, it has 6 Ba at 2.81 to 2.95 Å, where O had 6 Ba at 2.77 Å. At a charge of +2, with two unpaired electrons and 55% of the atoms' spin on one C, it has 1 O at 1.32 Å and 3 Ba at 2.85 to 2.97 Å, where O had 6 Ba at 2.77 Å (of which 3 Ba are now 2.98 Å away), and one O atom has moved 2.4 Å towards the defect's site. At a charge of +4, it has 3 O at 1.44 Å and 3 Ba at 2.77 Å, where O had 6 Ba at 2.77 Å (of which 3 Ba are now 5.03 to 5.06 Å away), and lies 2.7 Å off the site, and 3 O atoms have moved 0.9 Å off their sites.", "Where a closed shell's last filled and first empty orbitals lay close in energy and were at least partly localised, our DFT code relaxed it in r²SCAN both without spin and as a triplet. For the charge of +2, where they lay 0.50 eV apart, the triplet was then relaxed in VASP too, and there it lies 0.53 eV lower than the closed shell, and so takes its place. No state with opposed spins and no net moment was sought.", "At a charge of +2 the defect can capture a hole from the valence-band top, which frees 1.70 eV. The atoms then move, and give 0.83 eV to phonons, so the emission peaks at 0.86 eV. Of that relaxation, 0.32 eV is the correction for the cell's size, mostly for the ions' polarisation beyond it. The motion and its forces are only those within the cell. By the forces that set off that motion, the phonons' mean energy is 107 meV, and so the Huang–Rhys factor is 7.8. That makes the band 0.70 eV wide at half its height in the cold, and 0.71 eV at 300 K. The two states' parabolas cross 0.22 eV up, which is the classical barrier to capture without light. Any error in HSE06's gap passes into these energies. This capture is at the level (+3/+2), 1.70 eV above the valence-band top and 1.63 eV below the conduction-band bottom. That isn't among the levels above, since the state at a charge of +3 misses being stable by 0.35 eV where it comes nearest. In that state, with one unpaired electron and 81% of the atoms' spin on one C and one O, it has 1 O at 1.22 Å and 2 Ba at 2.92 Å, where O had 6 Ba at 2.77 Å (of which 4 Ba are now 2.98 to 3.12 Å away), and lies 0.3 Å off the site, and one O atom has moved 2.4 Å towards the defect's site. Stiff modes rule the phonons' mean energy, so the Huang–Rhys factor is a lower bound. The hole is taken from its band's edge, though by this method it first traps itself in this crystal, by 0.15 eV, which would lower the zero-phonon line by as much. In our tests in GaN, this method's emission peaks were 0.15 to 0.9 eV too low.", "These numbers aren't settled, and are only for information. In mid-gap the formation energy came out at 1.21 eV.", "O₂ is taken as no richer than at 1000 K and 1 bar, and all else is at 0 K. With the Fermi level less than 1.36 eV above the valence-band top its energy is below zero, so it would form until it had pushed the Fermi level back.", "No charge more positive than +4 was calculated, though it may reach one, so a level may be missing, and the formation energy too high. Each charge's spin was chosen in PBEsol, unless a triplet was run as above, and at a k-point that splits degenerate levels, so a higher one may be the true one. At a charge of +4 it has moved so far that it is really an interstitial beside a vacancy. Only the nearest neighbours are listed, so longer bonds may be left out. HSE06 often makes so wide a gap too narrow, by a few tenths of an eV or, in the widest, by over 2 eV, so levels may lie further from one edge or both than is given, and one just inside the true gap may be missed. The edges' error also passes into the formation energies of charged states, and of those with a shallow or localised carrier."]}, "run_times": {"this_property": ["Our DFT code, r²SCAN single point, 9 runs: from 3 s (2 atoms, 6×6×6 k-mesh) to 2.2 min (54 atoms, 1 k-point, spin-polarised) on 4 vCPUs (Intel Xeon), summing to 6.6 min.", "Our DFT code, HSE06 single point (2 atoms, 6×6×6 k-mesh): 3 s on 16 vCPUs (AMD EPYC).", "Our DFT code, r²SCAN single point with band energies (2 atoms, 432 k-points, bands at 4 k-points): 3 s on 4 vCPUs (Intel Xeon).", "Our DFT code, r²SCAN DFPT Γ-point phonons, permittivity and Born charges with their ground state (2 atoms, 7×7×7 k-mesh, further k-points of its own for the field's response): 7 s on 4 vCPUs (Intel Xeon).", "pydefect, finite-size charge corrections, 33 runs: 1 to 4 s each on 4 vCPUs, summing to 82 s.", "Our DFT code, r²SCAN relaxation of a supercell's atoms, to compare its spins, 2 runs (54 atoms, 1 k-point): 72 s (3 steps) and 3.9 min (spin-polarised, 7 steps) on 4 vCPUs (Intel Xeon).", "Its runs, timed or not, include those on the perfect crystal, and any on an element, but not those behind its hull of competing phases."]}}